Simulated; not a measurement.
{"formula": "CsDyZnTe3", "space_group": "Cmcm", "property": "lattice thermal conductivity", "of": {"temperature_K": 300}, "method": {"name": "the phonons' Boltzmann equation with three-phonon, four-phonon and isotope scattering, and wave-like tunnelling between branches, on forces from r²SCAN+rVV10", "program": "Our DFT code, phono3py 4.13 and FourPhonon 1.3, with our own scripts for the force constants", "known_error": "In our test of r²SCAN near 300 K on 44 crystals that are bonded in three dimensions, it lay typically 13% above single crystals' measured values and 50% above polycrystals', and one in ten was off by a factor of 2."}, "notes": ["The conductivity is a mean over directions, for the perfect lattice as it is at 0 K, whether or not that survives to this temperature.", "The force constants were fitted to the forces in 118 randomly displaced supercells, with Born charges found by perturbation theory in our DFT code with r²SCAN.", "The strongest bonds set the cubic forces' share, which says little of a loosely held atom.", "The carriers' medians are weighted by the heat that each mode carries, and that of the free path needn't be the product of the other two. These medians follow whichever modes still carry the heat, so more scattering can raise them.", "The carriers' speed along a direction is only its part that way, and the figures that name no direction are of the mean.", "Branches are counted from the lowest at each wavevector.", "The phonons' mesh has 750 wavevectors, and a listed mode's share of the heat is that of all its equivalent wavevectors together. The modes nearest Γ also stand for the longer waves that the mesh misses, so their shares, and those of the lowest frequencies, depend on the mesh.", "Tunnelling between branches is in the conductivity, and is left out of the shares of the heat and of the medians.", "The 4f levels of Dy, which scatter phonons and hold heat in a real crystal, are left out.", "An element's sites are numbered in the order in which the structure lists them.", "Wavevectors q are in the reciprocal axes of the conventional cell. After ≡ comes the shortest equivalent one.", "Our tests of these vibrations against measurement had no crystal with a partly filled 4f shell in the core.", "The values leave out spin–orbit coupling.", "The remaining notes are on the crystal's structure and ground state.", "Dy is calculated as trivalent, with its 4f electrons held in the core, so their moment and levels are left out. Its PAW file is pslibrary's, regenerated with an added f projector that was set by agreement with VASP.", "The gap in r²SCAN+rVV10 is typically 20 to 30% too narrow, by our tests.", "With spin–orbit coupling a gap in r²SCAN+rVV10 is usually too narrow, so it needn't be nearer the real one than the gap without.", "The ground state's values with spin–orbit coupling are our DFT code's without it, plus the changes that VASP finds in r²SCAN, since our DFT code can't add it with our PAW files that hold 4f electrons in the core."], "caution": "The crystal's structure or ground state is in some doubt; see the notes after the results.", "structure": {"cell": {"a": 4.376, "b": 16.74, "c": 11.604}, "sites": [["Cs", "4c", 0, 0.2556, 0.25], ["Dy", "4a", 0, 0, 0], ["Zn", "4c", 0, 0.5402, 0.25], ["Te", "4c", 0, 0.9419, 0.25], ["Te", "8f", 0, 0.377, 0.557]], "relaxed_in": "r²SCAN+rVV10", "starting_structure": "a measured one from the Crystallography Open Database"}, "values": {"conductivity_W_per_m_K": 1.1, "conductivity_by_axis_W_per_m_K": {"a": 1.8, "b": 0.47, "c": 1.1}, "isotopically_pure_conductivity_W_per_m_K": 1.1, "conductivity_in_100_nm_grains_W_per_m_K": 0.92, "conductivity_by_axis_within_one_100_nm_grain_W_per_m_K": {"a": 1.4, "b": 0.37, "c": 0.94}, "frequency_below_which_heat_is_carried_in_100_nm_grains_cm-1": {"50%": 36, "90%": 87}, "percent_of_heat_by_the_lowest_three_branches_in_100_nm_grains": 48, "lattice_thermal_diffusivity_mm2_per_s": 1.0, "isochoric_heat_capacity_MJ_per_m3_K": 1.14, "heat_carriers": {"median_free_path_nm": 16, "median_speed_km_per_s": 1.3, "median_lifetime_ps": 12, "percent_of_heat_capacity_that_carries_half_the_heat": 2.5}, "heat_carriers_along_the_best_direction": {"median_speed_km_per_s": 1.2, "median_lifetime_ps": 12, "percent_of_heat_capacity_that_carries_half_the_heat": 1.6}, "heat_carriers_along_the_worst_direction": {"median_speed_km_per_s": 0.7, "median_lifetime_ps": 15, "percent_of_heat_capacity_that_carries_half_the_heat": 0.6}, "frequency_below_which_heat_is_carried_cm-1": {"50%": 33, "90%": 81}, "percent_of_heat_by_frequency_cm-1": {"0 to 20": 26, "20 to 40": 38, "40 to 60": 17, "60 to 80": 9, "80 to 100": 4, "100 to 120": 2, "over 120": 4}, "percent_of_heat_by_branch": {"1": 16, "2": 18, "3": 21, "4": 8, "5": 8, "6": 2, "7 to 36": 26}, "modes_that_carry_the_most_heat": [{"branch": 3, "at": "q = (1/15, 0, 0)", "equivalent_wavevectors": 2, "frequency_cm-1": 16, "speed_km_per_s": 3.0, "lifetime_ps": 84, "percent_of_heat": 3.6}, {"branch": 3, "at": "q = (1/15, 1/5, 0)", "equivalent_wavevectors": 4, "frequency_cm-1": 18, "speed_km_per_s": 2.8, "lifetime_ps": 23, "percent_of_heat": 1.4}, {"branch": 2, "at": "q = (1/15, 1/5, 1/5)", "equivalent_wavevectors": 8, "frequency_cm-1": 17, "speed_km_per_s": 1.8, "lifetime_ps": 29, "percent_of_heat": 1.4}, {"branch": 2, "at": "q = (1/15, 0, 1/5)", "equivalent_wavevectors": 4, "frequency_cm-1": 16, "speed_km_per_s": 1.9, "lifetime_ps": 43, "percent_of_heat": 1.3}, {"branch": 4, "at": "q = (2/15, 1/5, 1/5)", "equivalent_wavevectors": 8, "frequency_cm-1": 35, "speed_km_per_s": 2.5, "lifetime_ps": 17, "percent_of_heat": 1.3}, {"branch": 3, "at": "q = (0, 0, 1/5)", "equivalent_wavevectors": 2, "frequency_cm-1": 19, "speed_km_per_s": 2.7, "lifetime_ps": 31, "percent_of_heat": 1.2}, {"branch": 3, "at": "q = (1/15, 1/5, 1/5)", "equivalent_wavevectors": 8, "frequency_cm-1": 24, "speed_km_per_s": 2.4, "lifetime_ps": 14, "percent_of_heat": 1.2}, {"branch": 2, "at": "q = (1/15, 0, 0)", "equivalent_wavevectors": 2, "frequency_cm-1": 9, "speed_km_per_s": 1.7, "lifetime_ps": 83, "percent_of_heat": 1.2}], "heat_capacity_weighted_anharmonic_linewidth_percent_of_frequency": 2.2, "cubic_forces_at_classical_thermal_displacements_percent_of_harmonic": 22, "four_phonon_percent_of_heat_carrying_phonons_scattering": 11, "tunnelling_percent_of_conductivity": 7}, "ground_state": {"method": "r²SCAN+rVV10", "program": "our DFT code", "energy_above_hull_meV_per_atom": 0, "magnetic_order_without_4f_moments": "none"}, "notes_on_the_results": {"notes": ["The conductivity would be 13% higher without four-phonon scattering, and 2% lower in the relaxation-time approximation.", "Our own correction for the longest sound waves, which phono3py's mesh samples poorly, gives 8% of the conductivity.", "The grains' walls are taken to scatter every phonon. The conductivity in grains includes 0.08 W/(m K) of tunnelling, which was calculated again with the walls' scattering added to the modes' widths. The values by axis within one grain include tunnelling.", "Tunnelling isn't calculated again for the mean values without four-phonon scattering and with one isotope of each element, but is held at 0.08 W/(m K).", "By the fitted force constants, the lowest optical mode at Γ is 28 cm⁻¹, with 39% of its kinetic energy on Te (28% on Te2 and 12% on Te1), 30% on Dy and 30% on Cs; and the lowest mode of the waves that double the cell, at the zone-boundary point q = (1, 0, 0) ≡ (0, 1, 0), is 16 cm⁻¹, moving the atoms mostly along c, with 55% of its kinetic energy on Te (30% on Te2 and 25% on Te1) and 32% on Dy. Under 40 cm⁻¹ the fit can be off by tens of cm⁻¹, and can hide a weak instability. A mode can be low because its atoms are heavy, so these shares needn't show which atom is held most loosely.", "A separate calculation of its harmonic spectrum, by frozen waves, found no imaginary mode at its own wavevectors.", "The remaining notes are on the crystal's structure and ground state.", "The ground state's band edges weren't searched for again with spin–orbit coupling, so its gap with that may be too wide."]}, "run_times": {"this_property": ["Drawing of randomly displaced supercells: 2 s on 4 vCPUs (AMD EPYC).", "Our DFT code, r²SCAN+rVV10 single point, 122 runs: from 10 s (36 atoms, 8 k-points) to 74 s (60 atoms, 12 k-points) on 16 vCPUs, summing to 44 min.", "Our DFT code, r²SCAN DFPT permittivity and Born charges with their ground state (12 atoms, 48 k-points, 768-point k-mesh for the field's response in a reduced basis): 4.0 min on 16 vCPUs (AMD EPYC).", "phono3py and FourPhonon, phonon Boltzmann transport with three-phonon scattering and randomly sampled four-phonon processes, after a fit of force constants to given forces (12 atoms, 750 three-phonon q-points): 4.3 min on 16 vCPUs (AMD EPYC).", "Together these used 14 vCPU-hours."]}}